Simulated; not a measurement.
{"formula": "Y5Tl3", "space_group": "P6_3/mcm", "property": "surface energy and work function", "of": {"face": "(0 0 0 1)", "terminations": ["2 Y, with Y3Tl3 at 1.67 Å beneath it as cut", "Y3Tl3, with 2 Y at 1.67 Å beneath it as cut"]}, "method": {"name": "r²SCAN on a slab", "program": "dft", "known_error": "In our r²SCAN tests, work functions were 0.2 eV too low on average and up to 0.7 (37 faces of 16 crystals), and five elements' mean surface energies within 21% of measurement; compounds' are untested."}, "notes": ["The surface stress is rough: in our test on one face of a metal, it went from 0.8 to 1.9 N/m with the mesh and the thickness.", "The cut breaks 19.9 Y–Y (3.34 to 3.97 Å), 17.1 Y–Tl (3.21 to 3.65 Å) and 4.3 Tl–Tl (3.78 Å) bonds per nm², for the two new faces together.", "The slab's two sides differ, so its energy and stress are their means, and any pair of numbers is in the order of the terminations.", "The slab is bare and stoichiometric. A learned potential (PET-OMat) chose its cut and starting positions, from which r²SCAN relaxed it, with its middle held. A reconstruction may have been missed, and no other thickness was tried.", "The values leave out spin–orbit coupling."], "caution": "The crystal's structure or ground state is in some doubt; see the notes after the results.", "structure": {"cell": {"a": 9.002, "c": 6.68}, "sites": [["Y", "4d", "1/3", "2/3", 0], ["Y", "6g", 0.2385, 0, 0.25], ["Tl", "6g", 0.5985, 0, 0.25]], "relaxed_in": "r²SCAN", "starting_structure": "a calculated one from the Materials Project", "slab": {"atoms": 32, "thickness_A": 13.4, "surface_cell": {"a": 9.0, "b": 9.0, "gamma": 120.0}}}, "values": {"mean_surface_energy_J_per_m2": 0.99, "work_function_eV": [2.44, 3.71], "mean_tensile_surface_stress_averaged_over_directions_N_per_m": 0.3, "outer_atoms_move_out_from_slab_middle_A": [{"Y": -0.01}, {"Y": -0.31, "Tl": -0.23}]}, "ground_state": {"method": "r²SCAN", "program": "dft", "energy_above_hull_meV_per_atom": 10, "magnetic_order": "none"}, "notes_on_the_results": {"notes": ["Another cut of this face gives 1.02 J/m².", "The remaining notes are on the crystal's structure and ground state.", "Learned potentials relaxed some other structures of this formula and put them higher, and DFT didn't calculate them, so one may still be lower."]}, "run_times": {"this_property": ["The learned potential PET-OMat, first guess at the structure, which DFT may not use (16 atoms): 7 s on 4 vCPUs (Intel Xeon).", "The learned potential PET-OMat, screening and relaxations of candidate slabs, 3 runs (at most 112 atoms): from 73 s (1 face) to 7.3 min (12 faces) on 16 vCPUs, summing to 10 min.", "r²SCAN relaxation in a fixed cell, 4 runs (cell with vacuum): from 25 s (32 atoms, 16 k-points, 5 steps) to 74 s (48 atoms, 16 k-points, 4 steps) on 16 vCPUs (AMD EPYC), summing to 3.1 min.", "r²SCAN single point, 7 runs: from 9 s (16 atoms, 360 k-points) to 2.3 min (48 atoms, 30 k-points, cell with vacuum) on 16 vCPUs, summing to 5.0 min.", "Together these used 4.9 vCPU-hours.", "These runs were for 4 cuts of its faces together."]}}